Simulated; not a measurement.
{"formula": "Tb2S3", "space_group": "Pnma", "property": "point defect", "of": {"defect": "Y on Tb's site", "site": ["Tb", "4c", 0.01, 0.25, 0.1866]}, "method": {"name": "r²SCAN supercell at one k-point, searched from several starting structures in PBEsol, corrected for its size, and set against HSE06's band edges", "program": "VASP 6.6.1, with our DFT code for the band edges and the permittivity, and pydefect 0.10.1 for the correction"}, "notes": ["Aligned by the mean electrostatic potential, HSE06's valence-band top lies 0.35 eV below r²SCAN's, and its conduction-band bottom 0.08 eV above r²SCAN's, whose gap is 0.90 eV with the supercell's settings. The 4f electrons of Tb are held in the core, so any band edge, level or trapping that they would bring is left out. Unless it is said below, a deep level stays put while those edges move, so its depth changes by that edge's shift.", "An electron that might trap itself beside it wasn't sought. Only the nearest neighbours are listed, so longer bonds may be left out.", "The remaining notes are on the crystal's structure and ground state.", "Tb is calculated as trivalent, with its 4f electrons held in the core, so their moment and levels are left out. Its PAW file is pslibrary's, regenerated with an added f projector that was set by agreement with VASP."], "structure": {"cell": {"a": 10.676, "b": 3.886, "c": 10.503}, "sites": [["Tb", "4c", 0.01, 0.25, 0.1866], ["Tb", "4c", 0.1919, 0.25, 0.504], ["S", "4c", 0.1193, 0.25, 0.9444], ["S", "4c", 0.2724, 0.25, 0.1961], ["S", "4c", 0.454, 0.25, 0.8731]], "relaxed_in": "r²SCAN", "starting_structure": "a calculated one from the Materials Project"}, "values": {"host_band_gap_eV": 1.32, "stable_charges": [0], "transition_levels": [], "formation_energy_with_fermi_level_at_valence_band_top_eV": {"+2": 0.59, "0": -0.01}, "formation_energy_with_fermi_level_in_mid_gap_eV": -0.01, "growth_for_these_energies": {"favours_the_defect": "most", "chemical_potentials_from_elements_at_0_K_eV": {"Y": -2.22, "Tb": -2.23}, "in_equilibrium_with": ["solid Y₂S₃ (structure by analogy)"]}}, "ground_state": {"method": "r²SCAN", "program": "our DFT code", "energy_above_hull_meV_per_atom": 0, "magnetic_order_without_4f_moments": "none"}, "notes_on_the_results": {"notes": ["Charges from +2 to −2 were calculated, in a supercell of 60 atoms whose images lie 10.5 Å apart. There, at one mean-value k-point, away from Γ, VASP relaxed 17 defect structures with PBEsol, and then, with r²SCAN, the best at each charge that the defect held. A relaxation stops, often at its first step in the second functional, once it is predicted to gain under 4 meV more in the first or 8 meV in the second, and that gain is counted. One that runs out of steps may have up to 50 meV left. The size correction (after Kumagai and Oba) uses a static permittivity of 16.9 to 18.4 by axis. Of two sites it is on the one that is lowest at a charge of 0, by 0.02 eV in PBEsol. Its other charges were started only there, and on another site its levels may differ.", "The defect is neutral at every Fermi level, with no level in the gap. No positive state was found to be stable in the gap (though the crossing (+2/0) lies only 0.30 eV inside the valence band).", "At a charge of 0, it has 7 S at 2.74 to 2.81 Å, where Tb had 7 S at 2.75 to 2.82 Å.", "At a charge of +2 it or the atoms near it can rearrange, but the best such structure that was found misses being stable by 0.60 eV where it comes nearest: it has 7 S at 2.61 to 2.83 Å, where Tb had 7 S at 2.75 to 2.82 Å, and lies 0.3 Å off the site, and two S have formed a bond of 2.14 Å.", "When neutral it costs about nothing, so it mixes freely with the host.", "The remaining notes are on the crystal's structure and ground state.", "At its size, the gap in r²SCAN is typically 20 to 40% too narrow, by our tests, and can be under half the real one."], "on_the_method": {"known_error": "This sort of defect wasn't checked systematically, but donors' levels deeper than 0.1 eV were 0.4 eV from measured ones on average, and anion vacancies' 0.6 eV; formation energies were 0.5 eV off for Schottky and Frenkel pairs, nearly all in halides, and a like calculation of neutral oxygen vacancies was 0.8 eV off."}}, "run_times": {"this_property": ["Our DFT code, r²SCAN single point (20 atoms, 24 k-points): 10 s on 4 vCPUs (AMD EPYC).", "Our DFT code, HSE06 single point (20 atoms, 32 k-points): 84 s on 32 vCPUs (AMD EPYC).", "Our DFT code, r²SCAN single point with band energies (20 atoms, 48 k-points, bands at 4 k-points): 20 s on 4 vCPUs (AMD EPYC).", "Our DFT code, r²SCAN DFPT Γ-point phonons, permittivity and Born charges with their ground state (20 atoms, 72 k-points, 432-point k-mesh for the field's response in a reduced basis): 13 min on 16 vCPUs (AMD EPYC).", "pydefect, finite-size charge corrections, 19 runs: 2 to 5 s each on 4 vCPUs (AMD EPYC), summing to 62 s.", "Its runs, timed or not, include those on the perfect crystal, and any on an element, but not those behind its hull of competing phases."]}}